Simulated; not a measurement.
{"formula": "Cs3La2NpS6", "space_group": "C2/m", "property": "Bader charges", "method": {"name": "r²SCAN+rVV10, with Bader's analysis of the density", "program": "our DFT code", "known_error": "In our tests on over 100 crystals, our DFT code's and VASP's mean charges of an element differed by 0.01 e in the median, and by about 0.3 e at most, in perchlorates, where our DFT code's match a calculation with all the electrons."}, "notes": ["A Bader charge is not an oxidation state: in a salt it's usually smaller, and in an alloy it also counts how the atoms share the space.", "Our own script averages the atoms' charges, and gives any maximum of the density on a bond between two like atoms of a non-metal or metalloid to those atoms.", "The values leave out spin–orbit coupling.", "The remaining notes are on the crystal's structure and ground state.", "A partly filled 5f shell has several states in r²SCAN, and a calculation can end in one that is up to 0.1 eV per atom above the lowest, with another gap and another ranking of the magnetic orders.", "The ground state's moments on neptunium are the spins alone, without the orbital moments that spin–orbit coupling brings. The real moments on neptunium, and their order, may be quite different, or they may vanish.", "r²SCAN puts the filled 5f levels of neptunium too high and the empty ones too low, so the real gap may be much wider than r²SCAN's.", "With spin–orbit coupling a gap in r²SCAN+rVV10 is usually too narrow, so it needn't be nearer the real one than the gap without.", "r²SCAN+rVV10 can choose the wrong magnetic order, or give one to a crystal that really has none."], "caution": "The crystal's structure or ground state is in some doubt; see the notes after the results.", "structure": {"cell": {"a": 7.393, "b": 12.809, "c": 8.403, "beta": 107.02}, "sites": [["Cs", "2a", 0, 0, 0], ["Cs", "4g", 0, 0.3321, 0], ["La", "4h", 0, 0.1661, 0.5], ["Np", "2d", 0, 0.5, 0.5], ["S", "4i", 0.236, 0, 0.689], ["S", "8j", 0.2265, 0.3366, 0.688]], "relaxed_in": "r²SCAN+rVV10", "starting_structure": "a calculated one from the Alexandria database"}, "values": {"mean_charges_e": {"Cs": 0.79, "La": 1.92, "Np": 1.91, "S": -1.35}, "mean_basin_volumes_Å3": {"Cs": 37.3, "La": 21.7, "Np": 21.8, "S": 33.9}}, "ground_state": {"method": "r²SCAN+rVV10", "program": "our DFT code", "energy_above_hull_meV_per_atom": 2, "magnetic_order": "antiferromagnetic", "kind_of_order_is_decided_in_this_method": false}, "notes_on_the_results": {"notes": ["The remaining notes are on the crystal's structure and ground state.", "The magnetic order is undecided, since the orders that were compared may have ended in different structures or states."]}, "run_times": {"this_property": ["Our DFT code, r²SCAN+rVV10 single point with Bader charges (24 atoms, 64 k-points, spin-polarised): 41 min on 16 vCPUs (Intel Xeon)."]}}